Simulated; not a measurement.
{"formula": "WB2", "space_group": "P6_3/mmc", "property": "relaxed structure and ground state", "method": {"name": "AM05", "program": "VASP 6.6.1", "in_general": "The crystal is relaxed with density functional theory in VASP, a plane-wave PAW code, using AM05, a GGA functional, with spin. DFT starts from a learned potential's guess (PET-MAD or PET-OMat) where that lies near the starting structure, and from the starting structure too where the guess goes far. A few collinear magnetic orders are tried wherever a moment survives, and the relaxation keeps the starting symmetry unless such an order lowers it. All this is at 0 K, for perfectly ordered crystals, without zero-point energy, spin–orbit coupling, a Hubbard U or long-range dispersion forces. VASP gives the energies, forces and stresses, and our own optimiser moves the atoms and the cell, with the stress corrected for the finite cutoff.", "caveats": ["This compound was long called W₂B₅, but is now known to be W₂B₄."]}, "structure": {"cell": {"a": 2.998, "c": 13.902}, "sites": [["W", "4f", "1/3", "2/3", 0.6358], ["B", "2b", 0, 0, 0.25], ["B", "2c", "1/3", "2/3", 0.25], ["B", "4f", "1/3", "2/3", 0.0235]], "relaxed_in": "AM05", "starting_structure": "a calculated one from the Materials Project", "before_relaxation": {"space_group": "P6_3/mmc", "cell": {"a": 3.015, "c": 13.957}, "sites": [["W", "4f", "1/3", "2/3", 0.6356], ["B", "2b", 0, 0, 0.25], ["B", "2c", "1/3", "2/3", 0.25], ["B", "4f", "1/3", "2/3", 0.0233]]}}, "values": {"volume_Å3_per_atom": 9.02, "density_g_per_cm3": 12.61, "formation_energy_eV_per_atom": -0.393, "band_gap_eV": 0.0, "magnetic_order": "none"}, "measured": ["Measured at an unlisted temperature: a = 2.983 Å and c = 13.879 Å (Arkiv foer Kemi 30, 115, 1969; COD 1510852). The relaxed volume is 1.2% larger. In the measured cell, the relaxed fractional coordinates put every atom within 0.03 Å of its measured place."], "notes_on_the_results": {"notes": ["Relaxed WB₂: space group P6_3/mmc, 12 atoms in the primitive cell, 9.02 Å³ per atom, 12.61 g/cm³", "Neighbours: W has 10 B (1 at 2.21, 3 at 2.33 and 6 at 2.35 Å) and 7 W (6 at 3.00 and 1 at 3.18 Å). B1 has 3 B at 1.73 Å and 6 W at 2.35 Å. B2 has 3 B at 1.73 Å and 6 W at 2.35 Å. B3 has 3 B at 1.85 Å and 4 W (1 at 2.21 and 3 at 2.33 Å).", "Formation energy: −0.393 eV per atom, from bcc W (space group Im-3m) and α-rhombohedral B (space group R-3m).", "Magnetism: no moments. No lower state came from starting with parallel spins.", "Band gap (AM05): none, so it is a metal. The density of states at the Fermi level, averaged over about 0.1 eV, is 0.24 per eV per atom."]}, "run_times": {"this_calculation": ["The learned potential PET-MAD, first guess at the structure, which DFT may not use (12 atoms): 14 s on 4 vCPUs (Intel Xeon).", "VASP, AM05 single point, 4 runs (12 atoms): from 45 s (363 k-points, light settings) to 2.6 min (507 k-points) on 16 vCPUs, summing to 5.0 min.", "The learned potential PET-OMat, finite-difference Hessian to precondition DFT's relaxation (12 atoms): 10 s on 4 vCPUs (Intel Xeon).", "VASP, AM05 relaxation (12 atoms, 300 k-points, 4 steps): 75 s on 16 vCPUs (Intel Xeon).", "VASP, AM05 single point with band energies (12 atoms, 507 k-points, bands at 108 k-points): 2.9 min on 16 vCPUs (Intel Xeon).", "Together these used 2.5 vCPU-hours."]}}